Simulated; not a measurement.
{"formula": "Ti4VGa5", "space_group": "P4/mmm", "property": "altermagnetism and spin splitting", "method": {"name": "r²SCAN", "program": "dft", "known_error": "Its classing of a given order agreed with a second analysis for all 137 antiferromagnets in our tests, so it is as sure as the calculated order and structure."}, "notes": ["In the calculated order, spins are opposed in all of the V–V pairs at 2.77 Å and in none at 3.92 Å. The real crystal's pattern can be another."], "caution": "The crystal's structure or ground state is in some doubt; see the notes after the results.", "structure": {"cell": {"a": 2.774, "c": 19.774}, "sites": [["Ti", "2g", 0, 0, 0.1982], ["Ti", "2g", 0, 0, 0.399], ["V", "1a", 0, 0, 0], ["Ga", "1d", 0.5, 0.5, 0.5], ["Ga", "2h", 0.5, 0.5, 0.097], ["Ga", "2h", 0.5, 0.5, 0.2987]], "relaxed_in": "r²SCAN", "starting_structure": "a calculated one from the Alexandria database"}, "values": {"is_altermagnet": false, "largest_spin_moment_within_a_sphere_μB": 1.62}, "ground_state": {"method": "r²SCAN", "program": "dft", "energy_above_hull_meV_per_atom": 12, "magnetic_order": "antiferromagnetic"}, "notes_on_the_results": {"notes": ["It isn't an altermagnet, since a translation takes one spin's atoms to the other's, which makes the two spins' bands the same at every k-point. None of the orders that were searched is one.", "The remaining notes are on the crystal's structure and ground state.", "Only some starts reach its moments, and DFT often gives such a metal moments that the real one lacks, so this one's may not be real."]}}